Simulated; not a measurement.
{"title": "A matched pair for the selective deposition of Mo: MoO₂Cl₂, with AcOH as the inhibitor, on oxidised Mo and on HfO₂", "precursor": "MoO₂Cl₂ [dichlorodioxomolybdenum]", "inhibitor": "AcOH [acetic acid]", "co-reactant": "H₂ [hydrogen]", "series": ["Selective deposition: MoO₂Cl₂ [dichlorodioxomolybdenum], after AcOH [acetic acid], on two surfaces. The first is each member in turn, and the second is amorphous HfO₂ with 6.7 OH per nm²", "Selective deposition: MoO₂Cl₂ [dichlorodioxomolybdenum], after each inhibitor, on two surfaces. The first is amorphous MoO₃ with 4.1 OH per nm² (a model of molybdenum's native oxide), and the second is amorphous HfO₂ with 6.7 OH per nm²"], "method": "Plane-wave PAW DFT, on periodic slabs. Learned potentials quenched any glass and proposed the poses and paths, and r²SCAN+rVV10 refined the lowest, so it gives the structures, bond lengths and charges. The other functionals' energies are single points on those structures, with hybrids only where the slab has a gap. A lower pose or path may exist, and only a few sorts of first reaction were searched. On a layer those were up to three sorts at what is left of the surface, and one attack on the inhibitor.", "known_errors": "Such calculations failed our test of whether they predict a measured selectivity. A kinetic rule, which we fixed beforehand, turned their energies into a call of growth on one surface, on the other, or with no selectivity. It was right for 22 of 50 published cases (44%), where always saying “no selectivity” is right for 25. Of the 25 selective cases it got 6 and had 3 backwards, and it called 9 of the other 25 selective. Where all the functionals agreed it was right for 19 of 38. On 24 further cases it got 11, as does that same guess. This tests the slabs, the energies and that rule together, and says nothing of any one energy's accuracy. The simpler comparisons of rates that are given here weren't tested themselves, and neither they nor the methods' agreement should be read as a forecast of whether or where a film grows. Each surface is one small, ideal patch, which is taken to stay as it is. A rate is that of the most reactive site that was found, however scarce, so a face with few such sites can seem as reactive as one with many. Steps, grain boundaries, dirt, later reactions, the precursor's decomposition in the gas and the growth of nuclei are left out, so a ratio of first steps' rates isn't a film's selectivity. This method's transition states missed our check against measurements: r²SCAN+rVV10 put 18 of 19, mostly of small molecules on silicon and metals, lower against the gas than experiments do, and was off by 0.38 eV on average (76% of their mean size, or 3.7 decades in a rate at 250 °C), and rev-vdW-DF2 by 0.30 eV (59%). A second check judged r²SCAN+rVV10's mean errors by pass marks that we fixed beforehand. Its measurements are mostly of small molecules, and its desorptions mostly of weakly bound ones, near 200 K. The 55 free-energy barriers to desorption from metals were 22% off, mostly too high, which passes, but is no better than guessing one value for all (rev-vdW-DF2 was 30% off, mostly too low, and misses). Without Au and Ag r²SCAN+rVV10's error is 32%, which would miss. The 31 on bare oxides and graphite were 18% off, which passes (rev-vdW-DF2 was 29% off, and misses). The 20 prefactors of desorption were 1.5 decades off, mostly too high, which only just passes, but is no better than guessing one value for all. The 16 free-energy barriers to a first reaction on metals were 26% off, mostly too low, which misses (rev-vdW-DF2 was 26% off, mostly too low, and misses). The 14 free-energy barriers to a layer's decomposition on metals were 51% off, mostly too high, which misses, and is no better than guessing one value for all (rev-vdW-DF2 was 50% off, and misses). The worst was four times too high, in a perfect layer that left its fragments no free site, and 3 more layers gave no value. The 10 chances that a precursor reacts at a collision were 4.2 decades off, too high in 8, which misses, and is no better than guessing one value for all (rev-vdW-DF2 was 4.0 decades off, too high in 8, and misses). About half of those references are our estimates from the dose that saturates a face, whereas the calculation is for its best site. The 12 chances that H₂ or CH₄ reacts at a collision with a metal were 1.6 decades off, too high in 12, which passes (rev-vdW-DF2 was 1.0 decades off, too high in 10, and passes). The 43 full layers' densities were 27% off, which misses. On metals the outcome was right for 42 of 43 molecules that react on heating, and 18 of 27 that leave whole, which misses. Another 5 of its slowest cases hadn't ended. No rate was checked for a precursor of Mo, Ru or Hf, on a native oxide, or for any precursor on a layer.", "definitions": "Energies are electronic ones, in eV, with no zero-point term. A binding energy, a top and a reaction energy count from the surface and the molecule apart, and are negative where they lie lower. A reaction's top is its highest saddle, or what stands in for one, and its products may lie higher still. Its barrier is that top above the whole molecule's bound state, as it's given. No barrier was searched between that state and the gas or a path's start, so the desorption barrier is taken as the binding's size. A reaction's values are those of the site where its path was followed, and its product may lie lower at another. A table of the fastest reaction's rates takes each method's own fastest at each temperature. But on a layer each reaction's way in from the gas was followed too, and gives the top where it's the harder step. A layer's loss counts from the intact layer, with any co-reactant apart. It's that of one of the better-held molecules, so a weaker one may go sooner, and the last ones later. A method that has no value for it is given r²SCAN+rVV10's in the fates. Those and the uptakes are a freshly dosed layer's, before any co-reactant. A star marks what is bound to the surface, and ·H a molecule or ligand that has taken up a hydrogen.", "rates": {"about": "Rates are by transition-state theory, from each named method's energies on r²SCAN+rVV10's structures, with a value for each temperature. The spread is the range of the methods' logarithms. rev-vdW-DF2 and optB88-vdW are close kin, so their agreement shows little. Gases are ideal, with their translation, rigid rotation, symmetry number and spin. Calculated vibrations are r²SCAN+rVV10's harmonic ones, of the whole molecule and of the surface's light atoms that it engages. A small imaginary one counts as real, and any under 50 cm⁻¹ is raised to that. Vibrations from the clean face are r²SCAN+rVV10's harmonic ones for the same sort of state without the inhibitor, so they leave out any entropy that crowding takes. Estimated vibrations come from a rule of ours, which turns a gas's rigid motions into soft vibrations and is fitted to calculated ones, so their prefactors are only typical ones. On 919 calculated states, most of them outside that fit, it misses the free energy's thermal part by 12% on average (about 13-fold in a rate at 280 °C), and by far more with bulky ligands, so it's shifted to match a like calculated state where there is one. Every site is taken to cover 0.2 nm², to match the calculated one, to ignore its neighbours and to trap each molecule that strikes it while it's empty. Desorption follows from that by detailed balance. “At once” marks a constant over kT/h, about 10¹³ s⁻¹, where this theory fails and no spread is given. A reaction's rate is how fast an unreacted site is converted for good, if that were its only reaction. A product can fall back until its by-product leaves, or until a further step uses it up, which is assumed to take a second. Only the time that a site spends unreacted is counted, so a rate can exceed that step's. A reaction with no barrier, whose product lies below the bound molecule, is taken straight from the gas, with no wait as that molecule, so its rate is an upper limit. A layer's group that leaves as a molecule counts as lost only once it's in the gas. The rate includes the wait for a molecule, so it can't exceed the collisions, and methods that all reach that limit may still differ on the barrier. Tunnelling, other conformers and a weakly bound molecule's free gliding are left out, so the spread isn't the whole error. These are single steps on an ideal face, and not rates of growth.", "celsius": [250, 400, 550], "pressures_Pa": {"precursor": 10, "inhibitor": 100, "co-reactant": 100}}, "surfaces": {"oxidised Mo": {"is": "amorphous MoO₃ with 4.1 OH per nm² (a model of molybdenum's native oxide)", "note": "This is one patch of 1.5 nm² of one glass, whose sites differ from each other and from other patches'. It has a hollow about 5 Å deep. All of its Mo is Mo(VI), where a real native oxide has lower oxides and the metal beneath it, which can take or give electrons.", "slab's_band_edges_from_the_vacuum_eV": {"r²SCAN+rVV10": {"highest_filled": -8.36, "lowest_empty": -6.07}, "HSE06-D3(BJ)": {"highest_filled": -9.15, "lowest_empty": -5.84}}}, "HfO₂": {"is": "amorphous HfO₂ with 6.7 OH per nm²", "note": "This is one patch of 1.2 nm² of one glass, whose sites differ from each other and from other patches'.", "slab's_band_edges_from_the_vacuum_eV": {"r²SCAN+rVV10": {"highest_filled": -5.69, "lowest_empty": -1.4}, "HSE06-D3(BJ)": {"highest_filled": -6.39, "lowest_empty": -1.07}}}}, "precursor_on_the_clean_surfaces": {"oxidised Mo": {"cell": "1.46 nm², 105 atoms before the gas, 1×1 k-points and 540 eV", "doubts": ["Some of these results are doubtful; see the notes after them."], "whole_molecule": {"held_by": "1 bond between its Mo and the face's O and 2 hydrogen bonds between its O and the face's H", "shortest_distances_Å": {"its Mo to the face's O": 2.22, "its O to the face's H": 1.77}, "its_most_stretched_bond": "Mo–O, by 4%", "bader_charge_of_the_bound_molecule_e": -0.01, "binding_energy_eV": {"r²SCAN+rVV10": -0.94, "rev-vdW-DF2": -0.75, "optB88-vdW": -0.94, "HSE06-D3(BJ)": -0.81, "ωB97M-V": -0.69, "spread": "0.25 eV (27%)"}, "vibrations": "calculated", "desorption": {"log10_prefactor_per_second_at_400_C": 17.4, "log10_rate_constant_per_second": {"r²SCAN+rVV10": [9.6, 11.3, 12.4], "rev-vdW-DF2": [11.4, 12.7, "at once"], "optB88-vdW": [9.5, 11.3, 12.4], "HSE06-D3(BJ)": [10.8, 12.3, 13.2], "ωB97M-V": [12.0, "at once", "at once"], "spread": [null, null]}}}, "fastest_reaction_by_r²SCAN+rVV10_at_400_C": {"equation": "O–H* + MoO₂Cl₂ → O–MoO₂Cl* + HCl", "doubts": ["Some of these results are doubtful; see the notes after them."], "sort": "exchange of its Cl with the face's O–H", "lengths_at_its_top_Å": {"O–H, parting": 1.4, "H–Cl, forming": 1.43, "Mo–O, forming": 1.93}, "reaction_energy_with_the_by_product_in_the_gas_eV": {"r²SCAN+rVV10": 0.02, "rev-vdW-DF2": 0.11, "optB88-vdW": -0.05, "HSE06-D3(BJ)": -0.19, "ωB97M-V": -0.05, "spread": "0.30 eV"}, "vibrations": "calculated and estimated", "log10_prefactor_per_second_at_400_C": 13.3, "notes_on_the_results": {"doubts": ["A constrained structure stands in for its transition state, so its rate is rough."]}}, "other_reactions": [{"equation": "MoO₂Cl₂ → MoO₂Cl* + Cl*", "doubts": ["Its top is the highest structure on the lowest way through all that DFT's search calculated, and may be no true saddle."], "r²SCAN+rVV10": {"reaction_energy_eV": -0.61}, "notes_on_the_results": {"doubts": ["At 400 °C its product mostly falls back."]}}, {"equation": "O–H* + MoO₂Cl₂ → O–MoOCl₂(OH)*", "no_result": "DFT followed it, but its top, its product or its rate was unsound, so its values are left out. As calculated it wasn't clearly faster than those that are given, though it might be."}], "notes_on_the_results": {"doubts": ["D3's coefficients for Mo switch near these structures, by a step of about 0.18 eV for each such atom, so HSE06-D3(BJ)'s values are less sure."]}}, "HfO₂": {"cell": "1.19 nm², 105 atoms before the gas, 1×1 k-points and 540 eV", "doubts": ["Some of these results are doubtful; see the notes after them."], "whole_molecule": {"held_by": "2 bonds between its Mo and the face's O, 1 bond between its O and the face's Hf, 1 hydrogen bond between its Cl and the face's H and 1 hydrogen bond between its O and the face's H", "shortest_distances_Å": {"its Mo to the face's O": 2.07, "its O to the face's Hf": 2.21, "its Cl to the face's H": 2.14}, "its_most_stretched_bond": "Mo–Cl, by 9%", "bader_charge_of_the_bound_molecule_e": -0.22, "binding_energy_eV": {"r²SCAN+rVV10": -1.92, "optB88-vdW": -1.7, "HSE06-D3(BJ)": -1.88, "ωB97M-V": -1.86}, "vibrations": "calculated", "desorption": {"log10_prefactor_per_second_at_400_C": 18.1, "log10_rate_constant_per_second": {"r²SCAN+rVV10": [0.8, 4.7, 7.1], "rev-vdW-DF2": [4.8, 7.8, 9.7], "optB88-vdW": [3.0, 6.4, 8.5], "HSE06-D3(BJ)": [1.3, 5.0, 7.4], "ωB97M-V": [1.4, 7.5]}}}, "fastest_reaction_by_r²SCAN+rVV10_at_400_C": {"equation": "O–H* + MoO₂Cl₂ → O–MoO₂Cl* + HCl", "doubts": ["Some of these results are doubtful; see the notes after them."], "sort": "exchange of its Cl with the face's O–H", "lengths_at_its_top_Å": {"O–H, parting": 1.37, "H–Cl, forming": 1.44, "Mo–O, forming": 1.89}, "reaction_energy_with_the_by_product_in_the_gas_eV": {"r²SCAN+rVV10": -1.02, "rev-vdW-DF2": -0.77, "optB88-vdW": -0.89, "HSE06-D3(BJ)": -1.1, "ωB97M-V": -1.01, "spread": "0.33 eV (32%)"}, "the_same_with_the_product_settled_to_a_lower_form_which_the_rates_do_not_use_eV": {"r²SCAN+rVV10": -1.22, "rev-vdW-DF2": -0.93, "optB88-vdW": -1.05, "HSE06-D3(BJ)": -1.31, "ωB97M-V": -1.21, "spread": "0.38 eV (31%)"}, "desorption_barrier_of_the_by_product_eV": {"r²SCAN+rVV10": 0.36, "rev-vdW-DF2": 0.33, "optB88-vdW": 0.36, "HSE06-D3(BJ)": 0.38, "ωB97M-V": 0.28, "spread": "0.10 eV (28%)"}, "vibrations": "calculated", "log10_prefactor_per_second_at_400_C": 12.4, "notes_on_the_results": {"doubts": ["An approximate top stands in for its transition state, so its rate is rough.", "Its top is a saddle that a separate search of ours found, and wasn't converged again here."]}}, "other_reactions": [{"equation": "MoO₂Cl₂ → MoO₂Cl* + Cl*", "doubts": ["Some of these results are doubtful; see the notes after them."], "r²SCAN+rVV10": {"reaction_energy_eV": -1.87}, "notes_on_the_results": {"doubts": ["At 400 °C its product mostly falls back.", "One of its bonds parts where no saddle was located, so its saddle is that of another stage.", "Its saddle is very loose, or another motion's."]}}, {"equation": "O–H* + MoO₂Cl₂ → O–MoOCl₂(OH)*", "doubts": ["Some of these results are doubtful; see the notes after them."], "r²SCAN+rVV10": {"reaction_energy_eV": -1.96}, "notes_on_the_results": {"doubts": ["At 400 °C its product mostly falls back.", "Its reaction energy is that of a lower form of the product, to which no way was calculated."]}}], "notes_on_the_results": {"doubts": ["D3's coefficients for Mo switch near these structures, by a step of about 0.09 eV for each such atom, so HSE06-D3(BJ)'s values are less sure."]}}}, "inhibitor_on_the_clean_surfaces": {"oxidised Mo": {"cell": "1.46 nm², 105 atoms before the gas, 1×1 k-points and 540 eV", "doubts": ["Some of these results are doubtful; see the notes after them."], "whole_molecule": {"held_by": "2 hydrogen bonds between its O and the face's H and 1 hydrogen bond between its H and the face's O", "shortest_distances_Å": {"its O to the face's H": 1.61, "its H to the face's O": 1.65}, "bader_charge_of_the_bound_molecule_e": 0.04, "binding_energy_eV": {"r²SCAN+rVV10": -1.16, "rev-vdW-DF2": -1.04, "optB88-vdW": -1.15, "HSE06-D3(BJ)": -0.92, "ωB97M-V": -1.0, "spread": "0.24 eV (21%)"}, "vibrations": "calculated", "desorption": {"log10_prefactor_per_second_at_400_C": 17.3, "log10_rate_constant_per_second": {"r²SCAN+rVV10": [7.3, 9.5, 10.9], "rev-vdW-DF2": [8.5, 10.5, 11.7], "optB88-vdW": [7.4, 9.6, 11.0], "HSE06-D3(BJ)": [9.6, 11.3, 12.4], "ωB97M-V": [8.9, 10.8, 12.0], "spread": [2.3]}}}, "fastest_reaction_by_r²SCAN+rVV10_at_400_C": {"equation": "OH* + AcOH → OAc* + H₂O", "doubts": ["Some of these results are doubtful; see the notes after them."], "sort": "condensation of its O–H with the face's O–H group", "lengths_at_its_top_Å": {"O–H, parting": 1.12, "H–O, forming": 1.28, "Mo–O, forming": 2.06}, "desorption_barrier_of_the_by_product_eV": {"r²SCAN+rVV10": 0.59, "rev-vdW-DF2": 0.5, "optB88-vdW": 0.53, "HSE06-D3(BJ)": 0.48, "ωB97M-V": 0.5, "spread": "0.11 eV (19%)"}, "vibrations": "calculated", "log10_prefactor_per_second_at_400_C": 12.3, "notes_on_the_results": {"doubts": ["Another proposed path, which might be lower, came to nothing in DFT."]}}, "other_reactions": [{"equation": "AcOH → OAc* + H*, by O–H scission", "doubts": ["Some of these results are doubtful; see the notes after them."], "r²SCAN+rVV10": {"reaction_energy_eV": -0.59}, "notes_on_the_results": {"doubts": ["At 400 °C its product mostly falls back.", "Another proposed path, which might be lower, came to nothing in DFT."]}}], "notes_on_the_results": {"doubts": ["D3's coefficients for Mo switch near these structures, by a step of about 0.17 eV for each such atom, so HSE06-D3(BJ)'s values are less sure."]}}, "HfO₂": {"cell": "1.19 nm², 105 atoms before the gas, 1×1 k-points and 540 eV", "whole_molecule": {"held_by": "1 bond between its O and the face's Hf and 1 hydrogen bond between its H and the face's O", "shortest_distances_Å": {"its O to the face's Hf": 2.34, "its H to the face's O": 1.51}, "its_most_stretched_bond": "O–H, by 7%", "bader_charge_of_the_bound_molecule_e": -0.03, "binding_energy_eV": {"r²SCAN+rVV10": -1.33, "rev-vdW-DF2": -1.14, "optB88-vdW": -1.29, "HSE06-D3(BJ)": -1.31, "ωB97M-V": -1.31, "spread": "0.19 eV (14%)"}, "vibrations": "calculated", "desorption": {"log10_prefactor_per_second_at_400_C": 17.3, "log10_rate_constant_per_second": {"r²SCAN+rVV10": [8.1, 9.7], "rev-vdW-DF2": [7.2, 9.5, 10.9], "optB88-vdW": [5.8, 8.4, 10.0], "HSE06-D3(BJ)": [5.6, 8.3, 9.9], "ωB97M-V": [5.6, 8.2, 9.8]}}}, "fastest_reaction_by_r²SCAN+rVV10_at_400_C": {"equation": "OH* + AcOH → OAc* + H₂O", "sort": "condensation of its O–H with the face's O–H group", "lengths_at_its_top_Å": {"H–O, forming": 1.23, "Hf–O, forming": 2.49}, "desorption_barrier_of_the_by_product_eV": {"r²SCAN+rVV10": 0.53, "rev-vdW-DF2": 0.41, "optB88-vdW": 0.46, "HSE06-D3(BJ)": 0.51, "ωB97M-V": 0.46, "spread": "0.12 eV (23%)"}, "vibrations": "calculated and estimated", "log10_prefactor_per_second_at_400_C": 13.2}, "other_reactions": [{"equation": "AcOH → OAc* + H*, by O–H scission", "r²SCAN+rVV10": {"reaction_energy_eV": -1.57}, "notes_on_the_results": {"doubts": ["No barrier was found.", "At 400 °C its product mostly falls back."]}}]}}, "inhibitor_layers": {"oxidised Mo": {"form": "a layer of C₂H₃O₂ from AcOH, held by O–Mo and C–Mo bonds, in place of some of the face's OH (AcOH + OH* → C₂H₃O₂* + H₂O)", "doubts": ["Some of these results are doubtful; see the notes after them."], "molecules_in_the_cell": 6, "molecules_per_nm2": 4.1, "height_Å": 1.6, "bonds_to_the_face": {"C–Mo": {"for_each_molecule": 0.3, "mean_Å": 2.57}, "O–Mo": {"for_each_molecule": 2.0, "mean_Å": 2.15}}, "share_of_the_face_hidden_from_above": 0.68, "widest_opening_from_above_Å": 3.6, "widest_opening_with_one_missing_Å": 3.4, "energy_of_adding_the_first_eV": {"r²SCAN+rVV10": -0.12, "rev-vdW-DF2": -0.08, "optB88-vdW": -0.16, "HSE06-D3(BJ)": -0.12, "ωB97M-V": -0.06, "spread": "0.10 eV (83%)"}, "loss_by_H₂": {"equation": "C₂H₃O₂* + H₂ → AcOH + H*", "doubts": ["An estimate of a top's vibrations is raised by 0.15 eV at 500 K, which is the median excess of the calculated ones in like losses.", "Some of these results are doubtful; see the notes after them."], "reaction_energy_with_the_by_product_in_the_gas_eV": {"r²SCAN+rVV10": 1.06, "rev-vdW-DF2": 0.89, "optB88-vdW": 1.08, "HSE06-D3(BJ)": 0.45, "ωB97M-V": 0.78, "spread": "0.63 eV (59%)"}, "vibrations": "calculated and estimated", "log10_rate_per_molecule_per_second": {"r²SCAN+rVV10": [-9.5, -6.6, -4.7], "rev-vdW-DF2": [-10.9, -7.6, -5.6], "optB88-vdW": [-10.3, -7.2, -5.2], "HSE06-D3(BJ)": [-6.5, -4.3, -2.8], "ωB97M-V": [-10.1, -7.1]}, "notes_on_the_results": {"doubts": ["A constrained structure stands in for its transition state, so its rate is rough.", "D3's coefficients for Mo switch near these structures, by a step of about 0.17 eV for each such atom, so HSE06-D3(BJ)'s values are less sure.", "The layer is crowded, in that its weakest molecule gains 0.6 eV less than a lone one in r²SCAN+rVV10. Any one molecule's loss can relieve that, so a fast loss may only thin the layer."]}}, "notes_on_the_results": {"doubts": ["At 200 °C, with the inhibitor at 100 Pa and what it gives off at 0.1 Pa, this layer's free energy is about 0.5 eV a cell above that of a layer of 2 molecules, by r²SCAN+rVV10 and a lone molecule's thermal terms. So it would fill only with more of the inhibitor, or less of that gas.", "D3's coefficients for Mo switch near these structures, by a step of about 0.17 eV for each such atom, so HSE06-D3(BJ)'s values are less sure."]}}, "HfO₂": {"height_Å": 2.2, "bonds_to_the_face": {"C–Hf": {"for_each_molecule": 0.2, "mean_Å": 2.74}, "O–Hf": {"for_each_molecule": 2.4, "mean_Å": 2.26}}, "share_of_the_face_hidden_from_above": 0.95, "widest_opening_with_one_missing_Å": 1.4, "energy_of_adding_the_first_eV": {"r²SCAN+rVV10": -0.66, "rev-vdW-DF2": -0.55, "optB88-vdW": -0.63, "HSE06-D3(BJ)": -0.63, "ωB97M-V": -0.67, "spread": "0.12 eV (18%)"}, "loss_by_H₂": {"equation": "C₂H₃O₂* + H₂ → AcOH + H*", "doubts": ["Its top is the highest structure on the lowest way through all that DFT's search calculated, and may be no true saddle.", "Where a top has no imaginary vibration, its softest one is taken as the reaction's.", "Some of these results are doubtful; see the notes after them."], "reaction_energy_with_the_by_product_in_the_gas_eV": {"r²SCAN+rVV10": 2.56, "rev-vdW-DF2": 2.29, "optB88-vdW": 2.53, "HSE06-D3(BJ)": 2.25, "ωB97M-V": 2.61, "spread": "0.36 eV (14%)"}, "vibrations": "calculated", "log10_rate_per_molecule_per_second": {"r²SCAN+rVV10": [-16.4, -11.7, -8.8], "rev-vdW-DF2": [-15.3, -11.0, -8.2], "optB88-vdW": [-16.0, -11.3, -8.5], "HSE06-D3(BJ)": [-14.5, -10.4, -7.7], "ωB97M-V": [-17.2, -12.4, -9.4], "spread": [2.7, 2.0, 1.7]}, "notes_on_the_results": {"doubts": ["An approximate top stands in for its transition state, so its rate is rough.", "Its top has no imaginary vibration among the atoms that were moved, so it's very flat, or needs more of the face to move.", "The layer is crowded, in that its weakest molecule gains 0.8 eV less than a lone one in r²SCAN+rVV10. Any one molecule's loss can relieve that, so a fast loss may only thin the layer.", "Some states of C₂H₃O₂* + H₂ → AcOH + H* were found at another of the layer's molecules than its first path, so the atoms that are listed for those may be a bystander's."]}}, "notes_on_the_results": {"doubts": ["At 200 °C, with the inhibitor at 100 Pa and what it gives off at 0.1 Pa, this layer's free energy is about 0.3 eV a cell above that of a layer of 7 molecules, by r²SCAN+rVV10 and a lone molecule's thermal terms. So it would fill only with more of the inhibitor, or less of that gas."]}}}, "precursor_on_a_full_layer": {"oxidised Mo": {"cell": "1.46 nm², with 135 atoms in the slab and its layer, 1×1 k-points and a cutoff of 540 eV", "doubts": ["Some of these results are doubtful; see the notes after them."], "not_searched": ["The layer leaves no site for exchange of its Cl with the face's O–H.", "The clean face's reaction O–H* + MoO₂Cl₂ → O–MoOCl₂(OH)* wasn't searched here.", "The clean face's reaction MoO₂Cl₂ → MoO₂Cl* + Cl* wasn't searched here."], "whole_molecule": {"held_by": "bonding of its Mo to the face's O", "shortest_distances_Å": {"its Mo to the face's O": 2.31}, "height_of_its_Mo_above_the_undisturbed_layer's_highest_heavy_atom_Å": 0.3, "bader_charge_of_the_bound_molecule_e": -0.04, "binding_energy_eV": {"r²SCAN+rVV10": -0.77, "rev-vdW-DF2": -0.6, "optB88-vdW": -0.8, "HSE06-D3(BJ)": -0.76, "ωB97M-V": -0.75, "spread": "0.20 eV (26%)"}, "vibrations": "estimated", "desorption": {"log10_prefactor_per_second_at_400_C": 18.1, "log10_rate_constant_per_second": {"r²SCAN+rVV10": [11.0, 12.6, "at once"], "rev-vdW-DF2": [12.6, "at once", "at once"], "optB88-vdW": [10.7, 12.3, "at once"], "HSE06-D3(BJ)": [11.1, 12.7, "at once"], "ωB97M-V": [11.1, 12.7, "at once"], "spread": [1.9, null, null]}}}, "notes_on_the_results": {"doubts": ["The search met a form of the layer that lies 0.17 eV below the one that it was given, and its energies count from that.", "D3's coefficients for Mo switch near these structures, by a step of about 0.17 eV for each such atom, so HSE06-D3(BJ)'s values are less sure."]}}, "HfO₂": {"cell": "1.19 nm², with 145 atoms in the slab and its layer, 1×1 k-points and a cutoff of 540 eV", "whole_molecule": {"held_by": "bonding of its Mo to an inhibitor's O", "shortest_distances_Å": {"its Mo to an inhibitor's O": 2.16}, "height_of_its_Mo_above_the_undisturbed_layer's_highest_heavy_atom_Å": 0.4, "bader_charge_of_the_bound_molecule_e": -0.16, "binding_energy_eV": {"r²SCAN+rVV10": -1.1, "rev-vdW-DF2": -0.92, "optB88-vdW": -1.08, "HSE06-D3(BJ)": -1.15, "ωB97M-V": -1.11, "spread": "0.23 eV (21%)"}, "vibrations": "estimated", "desorption": {"log10_prefactor_per_second_at_400_C": 17.9, "log10_rate_constant_per_second": {"r²SCAN+rVV10": [7.9, 10.2, 11.6], "rev-vdW-DF2": [9.6, 11.5, 12.6], "optB88-vdW": [8.0, 10.3, 11.6], "HSE06-D3(BJ)": [7.4, 9.8, 11.3], "ωB97M-V": [7.8, 10.1, 11.5], "spread": [2.2, 1.7, 1.3]}}}, "reactions": "The layer leaves no site for exchange of its Cl with the face's O–H. The clean face's reaction O–H* + MoO₂Cl₂ → O–MoOCl₂(OH)* wasn't searched here. The products of scission of its Mo–Cl bond didn't keep their bonds as DFT relaxed them. The products of an attack at the O that anchors the inhibitor, with a ligand going to the face's Hf didn't keep their bonds as DFT relaxed them."}}, "precursor_on_a_layer_with_one_molecule_missing": {"oxidised Mo": {"cell": "1.46 nm², with 130 atoms in the slab and its layer, 1×1 k-points and a cutoff of 540 eV", "doubts": ["Some of these results are doubtful; see the notes after them."], "not_searched": ["The clean face's reaction O–H* + MoO₂Cl₂ → O–MoOCl₂(OH)* wasn't searched here.", "The clean face's reaction MoO₂Cl₂ → MoO₂Cl* + Cl* wasn't searched here."], "whole_molecule": {"held_by": "bonding of its Mo to the face's O", "shortest_distances_Å": {"its Mo to the face's O": 2.36}, "height_of_its_Mo_above_the_undisturbed_layer's_highest_heavy_atom_Å": 0.6, "bader_charge_of_the_bound_molecule_e": -0.02, "binding_energy_eV": {"r²SCAN+rVV10": -0.66, "rev-vdW-DF2": -0.5, "optB88-vdW": -0.68, "HSE06-D3(BJ)": -0.68, "ωB97M-V": -0.65, "spread": "0.18 eV (27%)"}, "vibrations": "estimated", "desorption": {"log10_rate_constant_per_second": {"r²SCAN+rVV10": [12.1, "at once", "at once"], "rev-vdW-DF2": ["at once", "at once", "at once"], "optB88-vdW": [11.8, "at once", "at once"], "HSE06-D3(BJ)": [11.9, "at once", "at once"], "ωB97M-V": [12.2, "at once", "at once"]}}}, "notes_on_the_results": {"doubts": ["The search met a form of the layer that lies 0.23 eV below the one that it was given, and its energies count from that.", "D3's coefficients for Mo switch near these structures, by a step of about 0.17 eV for each such atom, so HSE06-D3(BJ)'s values are less sure."]}}}}